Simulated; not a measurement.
{"formula": "SrScSb", "space_group": "P4/nmm", "property": "orbital make-up of the electronic states", "method": {"name": "r²SCAN+rVV10, with Löwdin's projections of the states", "program": "our DFT code", "known_error": "In our tests on 61 crystals, our DFT code and VASP agreed within 0.05 eV on a centre and 1 point on a share nine times in ten, but another choice of orbitals often changes a share by 10 to 60% of itself, and typically moves a centre by 0.1 eV, or by 0.3 for an early metal's d and 0.7 for a metal's p."}, "notes": ["Our DFT code projects the states on free atoms' orbitals, made orthogonal by Löwdin's method, and our own script averages over energy, so counts and shares are approximate.", "A shell's centre is the mean energy of the middle 80% of its filled states, over all its element's atoms, and its marks are the means around their 10% and 90% points. Its count includes its share of the bonds, so a formally empty shell has one too.", "Energies are from the Fermi level, and states are counted down to −17 eV. A shell may have gaps between its marks, so its centre is a mean and needn't be a level. Weight in a distant band can pull a mark far out, and the centre too.", "Densities of states are of both spins, and are converged to about 5%, except beside narrow peaks and in dips. Those at the Fermi level are averaged over about 0.1 eV, so beside a steep edge they take in its tail.", "The rest of the states lies in shells that aren't named, such as most elements' outer s, or in no orbital, as between the atoms. Most metals' empty p shells aren't projected on, so their neighbours' counts and shares take in part of that weight.", "The empty d shell of Sr is projected on for the shares, and not for the counts.", "The d shells of Sr and Sc are wide enough to take in part of the neighbours' states, so their weight in the filled states and at the Fermi level can be too high.", "These states are calculated without spin–orbit coupling, which would split Sb 5p.", "The remaining notes are on the crystal's structure and ground state.", "r²SCAN+rVV10 can give a metal moments that are too large, or that the real one lacks, and can choose the wrong order."], "values": {"filled_shells": {"Sc 3d": {"electrons_per_atom": 2.0, "centre_eV": -1.64, "lower_mark_eV": -4.5, "upper_mark_eV": -0.4}, "Sb 5s": {"electrons_per_atom": 1.7, "centre_eV": -9.96, "lower_mark_eV": -10.3, "upper_mark_eV": -9.0}, "Sb 5p": {"electrons_per_atom": 4.5, "centre_eV": -3.16, "lower_mark_eV": -4.3, "upper_mark_eV": -2.3}}, "states_at_the_fermi_level_per_eV_per_atom": 0.62, "mean_states_per_eV_per_atom_in_ranges_from_the_fermi_level": {"−1.5 to 0 eV": 0.44, "−0.3 to 0 eV": 0.35, "0 to 0.3 eV": 1.25, "0 to 1.5 eV": 1.01}, "shares_at_the_fermi_level_percent": {"Sc 3d": 49, "Sr 4d": 31, "Sb 5p": 3, "Sb 5s": 1, "the rest": 16}, "states_at_the_fermi_level_per_eV_per_atom_of_its_element": {"Sr 4d": 0.58, "Sc 3d": 0.91, "Sb 5s": 0.01, "Sb 5p": 0.064}}, "structure": {"origin_choice": 2, "cell": {"a": 4.599, "c": 8.46}, "sites": [["Sr", "2c", 0.25, 0.25, 0.3492], ["Sc", "2a", 0.75, 0.25, 0], ["Sb", "2c", 0.25, 0.25, 0.7603]], "relaxed_in": "r²SCAN+rVV10", "starting_structure": "a calculated one from the Alexandria database"}, "ground_state": {"method": "r²SCAN+rVV10", "program": "our DFT code", "energy_above_hull_meV_per_atom": 60, "magnetic_order": "ferromagnetic"}, "notes_on_the_results": {"notes": ["Within 1.5 eV of the Fermi level the density of states, per eV and atom and averaged over about 0.1 eV, is highest (1.47) at +0.20 eV. Within 1.5 eV of the Fermi level it is lowest (0.14) at the lower end of that range."]}, "run_times": {"this_property": ["Our DFT code, r²SCAN+rVV10 single point with density of states, 2 runs (6 atoms, 320 k-points, 1,568-point k-mesh for the density of states, spin-polarised): 54 to 69 s each on 16 vCPUs (Intel Xeon).", "Of these, the runs added for the analysis of the shells (methods run: r²SCAN+rVV10) used 18 vCPU-minutes.", "Of these, the runs added for the analysis of the Fermi level (methods run: r²SCAN+rVV10) used 14 vCPU-minutes.", "A calculation may also rest on runs that weren't added for it."]}}